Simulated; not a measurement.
{"formula": "CuAgZn2", "space_group": "P4/mmm", "property": "surface energy and work function", "of": {"face": "(1 0 2)", "termination": "Zn, with CuAg at 0.12 Å beneath it as cut"}, "method": {"name": "r²SCAN on a slab", "program": "dft", "known_error": "In our r²SCAN tests, work functions were 0.2 eV too low on average and up to 0.7 (37 faces of 16 crystals), and five elements' mean surface energies within 21% of measurement; compounds' are untested."}, "notes": ["The surface stress is rough: in our test on one face of a metal, it went from 0.8 to 1.9 N/m with the mesh and the thickness.", "The slab is bare and stoichiometric. A learned potential (PET-OMat) chose its cut and starting positions, from which r²SCAN relaxed it. A reconstruction may have been missed, and no other thickness was tried."], "values": {"surface_energy_J_per_m2": 1.14, "work_function_eV": 4.72, "tensile_surface_stress_averaged_over_directions_N_per_m": 2.5, "outer_atoms_move_out_from_slab_middle_A": {"Zn": 0.07}}, "structure": {"cell": {"a": 2.937, "c": 6.476}, "sites": [["Cu", "1a", 0, 0, 0], ["Ag", "1b", 0, 0, 0.5], ["Zn", "2h", 0.5, 0.5, 0.2215]], "relaxed_in": "r²SCAN", "starting_structure": "a calculated one from the Alexandria database", "slab": {"atoms": 28, "thickness_A": 15.2, "surface_cell": {"a": 2.94, "b": 8.74, "gamma": 90.0}}}, "ground_state": {"method": "r²SCAN", "program": "dft", "energy_above_hull_meV_per_atom": 24, "magnetic_order": "none"}, "notes_on_the_results": {"notes": ["The cut breaks 15.6 Ag–Zn (2.75 Å), 15.6 Cu–Zn (2.52 Å), 11.7 Zn–Zn (2.87 to 2.94 Å), 3.9 Ag–Ag (2.94 Å) and 3.9 Cu–Cu (2.94 Å) bonds per nm², for the two new faces together."]}, "run_times": {"this_property": ["The learned potential PET-OMat, first guess at the structure, which DFT may not use (4 atoms): 8 s on 4 vCPUs (Intel Xeon).", "The learned potential PET-OMat, screening and relaxations of candidate slabs, 3 runs (at most 112 atoms): from 31 s (1 face) to 1.9 min (14 faces) on 16 vCPUs, summing to 3.2 min.", "r²SCAN relaxation in a fixed cell (28 atoms, 65 k-points, cell with vacuum, 5 steps): 86 s on 4 vCPUs (Intel Xeon 6975P-C).", "r²SCAN single point, 3 runs: from 6 s (4 atoms, 3,971 k-points) to 80 s (28 atoms, 133 k-points, cell with vacuum) on 4 vCPUs (AMD EPYC), summing to 1.8 min.", "r²SCAN relaxation in a fixed cell (8 atoms, 169 k-points, cell with vacuum, 5 steps): 16 s on 4 vCPUs (Intel Xeon).", "r²SCAN relaxation in a fixed cell, 3 runs (cell with vacuum): from 18 s (16 atoms, 91 k-points, 4 steps) to 34 s (20 atoms, 78 k-points, 4 steps) on 16 vCPUs, summing to 77 s.", "r²SCAN single point, 3 runs: from 19 s (8 atoms, 361 k-points, cell with vacuum) to 31 s (8 atoms, 2,185 k-points) on 4 vCPUs (Intel Xeon), summing to 69 s.", "r²SCAN single point, 4 runs: from 12 s (16 atoms, 190 k-points, cell with vacuum) to 41 s (40 atoms, 95 k-points, cell with vacuum) on 16 vCPUs, summing to 94 s.", "Together these used 1.9 vCPU-hours.", "These runs were for 5 cuts of its faces together."]}}